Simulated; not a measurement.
{"formula": "MoSeS", "space_group": "P6_3mc", "property": "point defect", "of": {"defect": "Se vacancy"}, "method": {"name": "r²SCAN+rVV10 supercell at one k-point, searched from several starting structures in PBEsol, corrected for its size, and set against HSE06's band edges", "program": "VASP 6.6.1, with our DFT code for the band edges and the permittivity, our DFT code for the search for higher spins, and pydefect 0.10.1 for the correction", "known_error": "Seven anion vacancies' levels were 0.6 eV from measured ones on average; formation energies were 0.5 eV off for Schottky and Frenkel pairs, nearly all in halides, and a like calculation of neutral oxygen vacancies was 0.8 eV off."}, "notes": ["Charges from +2 to −2 were calculated, in a supercell of 54 atoms whose images lie 9.7 Å apart. There, at one mean-value k-point, away from Γ, VASP relaxed nine defect structures with PBEsol, and then, with r²SCAN+rVV10, the best at each charge that the defect held. A relaxation stops, often at its first step in the second functional, once it is predicted to gain under 4 meV more in the first or 8 meV in the second, and that gain is counted. One that runs out of steps may have up to 50 meV left. The size correction (after Kumagai and Oba) uses a static permittivity of 6.4 to 15.8 by axis."], "caution": "The crystal's structure or ground state is in some doubt; see the notes after the results.", "structure": {"cell": {"a": 3.238, "c": 12.733}, "sites": [["Mo", "2b", "1/3", "2/3", 0], ["Se", "2b", "1/3", "2/3", 0.367], ["S", "2b", "1/3", "2/3", 0.6195]], "relaxed_in": "r²SCAN+rVV10", "starting_structure": "a calculated one from the Open Quantum Materials Database"}, "values": {"host_band_gap_eV": 1.36, "stable_charges": [0, -1], "transition_levels": [{"charges": "0/-1", "above_valence_band_eV": 0.88, "below_conduction_band_eV": 0.48}], "formation_energy_with_fermi_level_at_valence_band_top_eV": {"0": 1.69, "-1": 2.58, "-2": 4.08}, "formation_energy_with_fermi_level_in_mid_gap_eV": 1.69, "growth_for_these_energies": {"favours_the_defect": "most", "chemical_potentials_from_elements_at_0_K_eV": {"Se": -1.13}, "in_equilibrium_with": ["the phases into which the crystal would decompose, in its place", "elemental Mo", "solid MoS₂ from the Materials Project"]}, "opposite_growth": {"chemical_potentials_from_elements_at_0_K_eV": {"Se": 0.0}, "in_equilibrium_with": ["the phases into which the crystal would decompose, in its place", "elemental Se"], "adds_to_formation_energy_eV": 1.13}, "unpaired_electrons": {"0": 0, "-1": 1}, "capture_of_a_carrier": {"charge_before": -1, "captures": "hole", "zero_phonon_line_eV": 0.88, "relaxation_energy_eV": 0.09, "mean_phonon_energy_meV": 25, "huang_rhys_factor": null, "classical_barrier_to_nonradiative_capture_eV": null, "emission_peak_if_radiative_eV": 0.8, "emission_width_at_300_K_eV": 0.16}}, "ground_state": {"method": "r²SCAN+rVV10", "program": "our DFT code", "energy_above_hull_meV_per_atom": 6, "magnetic_order": "none"}, "notes_on_the_results": {"notes": ["Aligned by the mean electrostatic potential, HSE06's valence-band top lies 0.24 eV below r²SCAN+rVV10's, and its conduction-band bottom 0.19 eV above r²SCAN+rVV10's, whose gap is 0.93 eV with the supercell's settings. Unless it is said below, a deep level stays put while those edges move, so its depth changes by that edge's shift.", "At a charge of 0, its 3 nearest Mo (at first 2.52 Å away) move about 0.05 Å inwards. At a charge of −1, with one unpaired electron and 76% of the atoms' spin on two Mo, its 3 nearest Mo (at first 2.52 Å away) move by under 0.05 Å on average.", "These energies put the crystal 6 meV per atom above its competing phases of other formulas, which is within the functional's error, so it is taken as level with them, which narrows the chemical potentials' range or fixes them.", "Where a closed shell's last filled and first empty orbitals lay close in energy and were at least partly localised, our DFT code relaxed it in r²SCAN+rVV10 both without spin and as a triplet. For the charge of −2, where they lay 0.21 eV apart, the triplet was then relaxed in VASP too, and there it lies 0.04 eV lower than the closed shell, and so takes its place. So the spin at −2 is unsure in r²SCAN+rVV10. No state with opposed spins and no net moment was sought.", "At a charge of −1 the defect can capture a hole from the valence-band top, which frees 0.88 eV. The atoms then move, by 1.6 amu^½ Å in mass-weighted distance, and give 0.09 eV to phonons, so the emission peaks at 0.80 eV. By the forces that set off that motion, the phonons' mean energy is 25 meV. That makes the band 0.11 eV wide at half its height in the cold, and 0.16 eV at 300 K. The classical barrier to capture and the Huang–Rhys factor are too sensitive to the small forces that were left on the initial structure to be given. Any error in HSE06's gap passes into these energies. Stiff modes rule the phonons' mean energy, so a Huang–Rhys factor made from it would be a lower bound. In our tests in GaN, this method's emission peaks were 0.15 to 0.9 eV too low.", "The remaining notes are on the crystal's structure and ground state.", "At its size, the gap in r²SCAN+rVV10 is typically 20 to 40% too narrow, by our tests, and can be under half the real one."]}, "run_times": {"this_property": ["Our DFT code, r²SCAN single point, 2 runs (6 atoms): 5 s (98 k-points) and 7 s (432 k-points) on 4 vCPUs (AMD EPYC).", "Our DFT code, r²SCAN single point with band energies, 4 runs (6 atoms): from 6 s (243 k-points, bands at 4 k-points) to 13 s (300 k-points, bands at 124 k-points) on 4 vCPUs (AMD EPYC), summing to 35 s.", "Our DFT code, HSE06 single point with band energies (6 atoms, 243 k-points, bands at 1 k-point): 30 s on 16 vCPUs (AMD EPYC).", "Our DFT code, HSE06 single point (6 atoms, 243 k-points): 23 s on 16 vCPUs (AMD EPYC).", "Our DFT code, r²SCAN DFPT Γ-point phonons, permittivity and Born charges with their ground state (6 atoms, 243 k-points, further k-points of its own for the field's response): 23 s on 16 vCPUs (AMD EPYC).", "pydefect, finite-size charge corrections, 12 runs: 2 to 4 s each on 4 vCPUs, summing to 29 s.", "Our DFT code, r²SCAN+rVV10 relaxation of a supercell's atoms, to compare its spins, 2 runs (53 atoms, 1 k-point): 81 s (2 steps) and 2.8 min (spin-polarised, 4 steps) on 4 vCPUs (Intel Xeon).", "Its runs, timed or not, include those on the perfect crystal, and any on an element, but not those behind its hull of competing phases."]}}